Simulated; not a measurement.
{"material": "amorphous BLaO₃ on 4H-SiC", "family": "amorphous insulators on GaN and silicon carbide", "design": {"channel": "4H-SiC", "host": "La", "guest": "B", "share": 0.5, "nitrogen": 0}, "what": "one cell of amorphous BLaO₃", "formula": "La21B21O63", "method": "Quenched from the melt with the learned potential PET-MAD, which also gave the vibrations, and relaxed with its cell in r²SCAN (our DFT code). The gap with vibrations is from one snapshot, so its difference from the gap at rest is noisy. A gap is at Γ. It passes over one filled level for every 20 anions, and up to as many empty ones that are spread over fewer than ten atoms. The optical permittivity is from r²SCAN in VASP.", "check_against_measurements": {"summary": "Barriers for holes were compared with 18 photoemission values from three groups, mostly of simple oxides on GaN. A change of insulator within one group's values was 0.63 eV off, against 1.03 eV for predicting no change, but among the metal oxides alone it was hardly better than predicting no change. Barriers for electrons failed the same check (1.6 eV off, no better than no change), and oxynitrides, the interface's own dipole and the other properties are unchecked.", "properties": {"barrier for holes": {"bar": "missed, with an error in a change of 0.63 eV, where 0.5 was allowed and predicting no change gives 1.03", "least_change_taken_as_resolved": "0.65 eV"}}, "failed": {"barrier for electrons": "an error in a change of 1.63 eV, against a bar of 0.50 and 1.60 for predicting no change"}}, "known_limit": "Against 12 measured cases on GaN and SiC, ten of this method's conduction edges were within about 0.8 eV, as often high as low. MgO's was about 3 eV too low, and that of an oxide of Al and Ti 1.5 eV too high. So a change in the barrier for electrons between insulators was no better than predicting none.", "caveats": ["By our own rule, a cell is partly crystallised if its cations' strongest Bragg peak is over half a perfect crystal's. Glassy ones have 0.15 to 0.4 of it, and some lie between.", "The hybrid's gaps of these glasses can miss those of real films by about 2 eV either way. Silica's is 9.9 eV against a measured 8.9 (Afanas'ev and Stesmans, 2000), and MgO's barriers on GaN are 2.3 eV for holes and 0.1 for electrons, against a measured 1.2 and 2.8 (Supardan and colleagues, 2019)."], "quench_ps": 13.8, "partly_crystallised": false, "density_g_cm3": 4.913, "optical_permittivity_zz": 3.445, "gap_ev": {"r2scan": 4.574, "hse06": 5.793, "dielectric_dependent_pbe0": 6.937, "dielectric_dependent_pbe0_with_vibrations": 6.801}, "cations": {"B": {"anions_around": 3.048, "median_bond_angstrom": 1.38}, "La": {"anions_around": 7.905, "median_bond_angstrom": 2.547}}, "largest_force_left_ev_angstrom": 0.038, "structure_from_learned_potential": {"lattice_angstrom": [[11.305, 0.0, 0.0], [0.0, 11.305, 0.0], [0.0, 0.0, 11.305]], "sites_fractional": [["O", 0.2928, 0.8377, 0.5283], ["B", 0.9442, 0.7026, 0.7561], ["La", 0.2563, 0.5876, 0.1891], ["La", 0.6319, 0.5571, 0.9311], ["B", 0.7411, 0.1754, 0.5907], ["B", 0.2713, 0.9425, 0.4723], ["O", 0.8357, 0.8167, 0.0335], ["O", 0.9415, 0.2192, 0.8529], ["O", 0.9543, 0.1192, 0.2384], ["O", 0.6565, 0.816, 0.687], ["O", 0.8224, 0.3738, 0.2194], ["O", 0.2351, 0.5529, 0.8239], ["La", 0.0879, 0.7629, 0.4904], ["La", 0.4066, 0.9961, 0.8673], ["O", 0.7352, 0.8348, 0.4583], ["La", 0.197, 0.441, 0.4731], ["B", 0.7426, 0.352, 0.1277], ["La", 0.7097, 0.6416, 0.5483], ["B", 0.5453, 0.4679, 0.658], ["B", 0.6068, 0.799, 0.7954], ["O", 0.3495, 0.5823, 0.4792], ["O", 0.5583, 0.3572, 0.9079], ["O", 0.7927, 0.5019, 0.8069], ["O", 0.4671, 0.6061, 0.3062], ["O", 0.2866, 0.3912, 0.2643], ["B", 0.8727, 0.7016, 0.0631], ["La", 0.673, 0.3604, 0.3722], ["O", 0.3136, 0.1618, 0.9535], ["O", 0.2919, 0.7989, 0.2322], ["La", 0.0071, 0.1249, 0.4483], ["O", 0.156, 0.2544, 0.3568], ["O", 0.5511, 0.1855, 0.3998], ["La", 0.5455, 0.9198, 0.5066], ["O", 0.0541, 0.448, 0.7571], ["O", 0.0398, 0.6483, 0.8095], ["La", 0.35, 0.6947, 0.6857], ["O", 0.1398, 0.9782, 0.0854], ["B", 0.4442, 0.6318, 0.4258], ["La", 0.4444, 0.1834, 0.5913], ["O", 0.9196, 0.9328, 0.4572], ["O", 0.9403, 0.1193, 0.6644], ["O", 0.4477, 0.1483, 0.2195], ["O", 0.8078, 0.6014, 0.0457], ["La", 0.4173, 0.2951, 0.0733], ["B", 0.849, 0.8409, 0.4212], ["O", 0.8922, 0.7826, 0.8336], ["O", 0.5754, 0.0343, 0.9762], ["O", 0.1197, 0.1965, 0.746], ["O", 0.2638, 0.2861, 0.619], ["B", 0.5162, 0.3075, 0.808], ["La", 0.8478, 0.9302, 0.6696], ["O", 0.0828, 0.9841, 0.8426], ["O", 0.1053, 0.578, 0.3452], ["O", 0.3568, 0.0249, 0.4451], ["La", 0.6151, 0.9026, 0.1154], ["B", 0.2452, 0.5128, 0.9411], ["O", 0.0617, 0.2982, 0.5706], ["B", 0.5244, 0.1112, 0.306], ["La", 0.0945, 0.8149, 0.9758], ["O", 0.4005, 0.9037, 0.0857], ["O", 0.2313, 0.8503, 0.7877], ["O", 0.6236, 0.3527, 0.1559], ["B", 0.5813, 0.6271, 0.2507], ["O", 0.2786, 0.7358, 0.0345], ["O", 0.7947, 0.9612, 0.8767], ["O", 0.2148, 0.2263, 0.1567], ["O", 0.7262, 0.2458, 0.6896], ["O", 0.9107, 0.6992, 0.6409], ["O", 0.7698, 0.0777, 0.1214], ["O", 0.6763, 0.5872, 0.3149], ["B", 0.7985, 0.841, 0.9087], ["La", 0.9445, 0.4594, 0.9372], ["B", 0.2159, 0.2908, 0.2588], ["La", 0.8769, 0.3875, 0.6437], ["O", 0.8026, 0.2259, 0.4943], ["O", 0.3519, 0.49, 0.9954], ["O", 0.7852, 0.3331, 0.0161], ["O", 0.5813, 0.68, 0.1437], ["O", 0.484, 0.3723, 0.7071], ["O", 0.595, 0.4515, 0.5498], ["O", 0.5514, 0.5721, 0.7171], ["O", 0.1614, 0.962, 0.4187], ["O", 0.9829, 0.687, 0.1109], ["B", 0.1506, 0.2637, 0.6487], ["B", 0.1196, 0.5555, 0.7493], ["B", 0.3277, 0.8114, 0.1161], ["La", 0.7162, 0.1589, 0.898], ["O", 0.5144, 0.7073, 0.4892], ["O", 0.9029, 0.7435, 0.3741], ["O", 0.4437, 0.0034, 0.666], ["O", 0.5084, 0.189, 0.797], ["O", 0.6814, 0.7799, 0.8951], ["O", 0.1563, 0.597, 0.6323], ["B", 0.1321, 0.9141, 0.754], ["B", 0.8613, 0.0985, 0.1811], ["O", 0.0707, 0.8954, 0.6527], ["O", 0.5678, 0.9969, 0.3017], ["B", 0.9959, 0.1718, 0.7556], ["La", 0.1197, 0.1479, 0.9799], ["La", 0.9035, 0.5601, 0.2814], ["La", 0.2758, 0.0213, 0.2337], ["O", 0.8367, 0.4859, 0.4684], ["O", 0.6946, 0.0638, 0.5889], ["O", 0.4897, 0.7906, 0.8183], ["O", 0.1448, 0.5004, 0.0107]]}, "structure_after_r2scan": {"lattice_angstrom": [[11.735, -0.1, 0.134], [-0.1, 11.17, -0.116], [0.134, -0.116, 10.71]], "sites_fractional": [["O", 0.3009, 0.8395, 0.5445], ["B", 0.9374, 0.6969, 0.7593], ["La", 0.2834, 0.5707, 0.222], ["La", 0.658, 0.5634, 0.9209], ["B", 0.7538, 0.1636, 0.5503], ["B", 0.287, 0.9489, 0.4919], ["O", 0.8027, 0.8168, 0.0434], ["O", 0.9816, 0.2385, 0.9234], ["O", 0.9417, 0.1014, 0.1807], ["O", 0.6898, 0.8205, 0.6656], ["O", 0.8216, 0.3691, 0.1608], ["O", 0.2011, 0.5345, 0.8505], ["La", 0.0949, 0.7693, 0.4868], ["La", 0.4013, 0.0018, 0.8626], ["O", 0.7436, 0.843, 0.4068], ["La", 0.1865, 0.4405, 0.509], ["B", 0.7262, 0.352, 0.0877], ["La", 0.7274, 0.6444, 0.5175], ["B", 0.5449, 0.4888, 0.6361], ["B", 0.6186, 0.8089, 0.7665], ["O", 0.3559, 0.5786, 0.4706], ["O", 0.4871, 0.4577, 0.9129], ["O", 0.814, 0.4955, 0.7792], ["O", 0.4869, 0.5868, 0.3], ["O", 0.2676, 0.3672, 0.3019], ["B", 0.8646, 0.7165, 0.0786], ["La", 0.6887, 0.3507, 0.3524], ["O", 0.3108, 0.1256, 0.0175], ["O", 0.337, 0.7842, 0.2344], ["La", 0.0221, 0.1129, 0.3916], ["O", 0.0663, 0.3419, 0.327], ["O", 0.5844, 0.1583, 0.4139], ["La", 0.5741, 0.932, 0.5152], ["O", 0.0574, 0.4482, 0.7126], ["O", 0.0254, 0.6391, 0.8175], ["La", 0.3587, 0.6942, 0.6809], ["O", 0.1579, 0.9375, 0.1209], ["B", 0.4568, 0.6251, 0.4226], ["La", 0.4565, 0.2199, 0.5884], ["O", 0.9358, 0.921, 0.4422], ["O", 0.9067, 0.162, 0.7342], ["O", 0.4582, 0.1751, 0.2444], ["O", 0.8319, 0.6013, 0.0468], ["La", 0.426, 0.2895, 0.0643], ["B", 0.8588, 0.8313, 0.4037], ["O", 0.8754, 0.7711, 0.8405], ["O", 0.561, 0.0577, 0.9669], ["O", 0.1123, 0.1801, 0.7663], ["O", 0.2596, 0.2573, 0.6275], ["B", 0.464, 0.384, 0.8162], ["La", 0.8866, 0.9399, 0.6849], ["O", 0.0665, 0.9503, 0.8743], ["O", 0.1241, 0.5919, 0.3593], ["O", 0.3731, 0.0332, 0.486], ["La", 0.6152, 0.9055, 0.1017], ["B", 0.1944, 0.4982, 0.9749], ["O", 0.0719, 0.2441, 0.5601], ["B", 0.5291, 0.1091, 0.3126], ["La", 0.1156, 0.7728, 0.0001], ["O", 0.4162, 0.8797, 0.0556], ["O", 0.2367, 0.8568, 0.8044], ["O", 0.6188, 0.3574, 0.1428], ["B", 0.5963, 0.6146, 0.2382], ["O", 0.3027, 0.6986, 0.0355], ["O", 0.7835, 0.9608, 0.8802], ["O", 0.1733, 0.1809, 0.2418], ["O", 0.7, 0.2547, 0.6193], ["O", 0.9268, 0.7091, 0.6355], ["O", 0.7295, 0.0971, 0.1551], ["O", 0.6882, 0.576, 0.3002], ["B", 0.7859, 0.8378, 0.9094], ["La", 0.934, 0.445, 0.9331], ["B", 0.1698, 0.2995, 0.2837], ["La", 0.8867, 0.3682, 0.6188], ["O", 0.8303, 0.199, 0.4566], ["O", 0.2735, 0.431, 0.031], ["O", 0.7367, 0.3414, 0.9594], ["O", 0.5934, 0.6709, 0.128], ["O", 0.449, 0.4272, 0.6926], ["O", 0.5803, 0.4493, 0.5222], ["O", 0.5886, 0.5831, 0.7007], ["O", 0.189, 0.9675, 0.4225], ["O", 0.9613, 0.7331, 0.1423], ["B", 0.1501, 0.2243, 0.6514], ["B", 0.1131, 0.5576, 0.753], ["B", 0.3554, 0.785, 0.1069], ["La", 0.6836, 0.1464, 0.8295], ["O", 0.5195, 0.7085, 0.4869], ["O", 0.9029, 0.7177, 0.3885], ["O", 0.5242, 0.0667, 0.6943], ["O", 0.4634, 0.263, 0.8271], ["O", 0.6663, 0.7838, 0.8829], ["O", 0.1695, 0.6167, 0.6469], ["B", 0.1343, 0.9091, 0.7748], ["B", 0.8351, 0.1011, 0.1656], ["O", 0.0901, 0.9124, 0.659], ["O", 0.5339, 0.9863, 0.2908], ["B", 0.9966, 0.1918, 0.8059], ["La", 0.1136, 0.1095, 0.0264], ["La", 0.942, 0.5404, 0.2643], ["La", 0.3156, 0.0063, 0.233], ["O", 0.8404, 0.4697, 0.4467], ["O", 0.7416, 0.0493, 0.591], ["O", 0.5037, 0.8236, 0.7617], ["O", 0.1016, 0.5363, 0.0509]]}, "run_times": ["r²SCAN and HSE06 on the channel's crystal in our DFT code (8 atoms): 8 s on 16 vCPUs (Intel Xeon).", "melt, quench and vibrations of the glass with PET-MAD, 6 runs (105 atoms): 2,543 to 3,599 s each on 4 vCPUs (AMD EPYC).", "r²SCAN relaxation of the glass in our DFT code, 6 runs (105 atoms): 509 to 1,582 s each on 16 vCPUs (AMD EPYC, Intel Xeon).", "levels of the glass in our DFT code, once with HSE06 and twice with dielectric-dependent PBE0, 6 runs (105 atoms): 310 to 677 s each on 16 vCPUs (AMD EPYC, Intel Xeon).", "melt and quench of the insulator on the channel with PET-MAD, 10 runs (280 atoms): 1,068 to 3,169 s each on 16 vCPUs (AMD EPYC, Intel Xeon).", "r²SCAN relaxation of the stack in our DFT code, 10 runs (376 atoms): 265 to 676 s each on 16 vCPUs (Intel Xeon)."]}